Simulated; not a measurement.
{"series": "added Br, on bare Si(100), with buckled dimers (p(2×2))", "what_changes": "the coverage", "about": "These values are gathered from the members' own records, and the series may have further members that aren't given here. A pair of members is compared in the methods that have both. The methods disagree on it if two put it in opposite orders, each by more than any stated margin, and it's otherwise too close to tell if one is within that margin. Signs are counted likewise. A percentage is null where the mean size is within the margin. Agreement between methods doesn't show that they're right.", "quantities": [{"quantity": "the mean energy of 1/2 Br₂(g) → Br(surface), in eV", "methods_and_checks": ["r²SCAN+rVV10, on the lowest structures that a search on learned potentials and DFT's relaxations found. A mean or a change counts from the starting surface. RPBE, rev-vdW-DF2 and HSE06 are single points on the r²SCAN+rVV10 structures and lattice, and of those only rev-vdW-DF2 has dispersion. The cell keeps the untreated lattice, so a modified layer can be strained. Energies have no zero-point, thermal or spin–orbit terms, and none is a barrier. Against measurements, r²SCAN+rVV10 overbound atoms on metals by a mean 12% of their bonds (28% for halogens), where RPBE erred by 5%, and its shifts of levels were off by 38%. Both missed our marks. No binding energy was checked on a semiconductor."], "members": [{"member": "1.7 per nm², or 1/4 for each (1×1) cell of the unreconstructed face", "note": "The added atoms lie on the surface, and break none of its back bonds.", "r²SCAN+rVV10": -2.47, "RPBE": -2.0, "rev-vdW-DF2": -2.25, "HSE06": -2.3}, {"member": "3.4 per nm², or 1/2 for each (1×1) cell of the unreconstructed face", "note": "The added atoms lie on the surface, and break none of its back bonds.", "r²SCAN+rVV10": -2.48, "RPBE": -1.99, "rev-vdW-DF2": -2.26, "HSE06": -2.29}, {"member": "5.1 per nm², or 3/4 for each (1×1) cell of the unreconstructed face", "note": "The added atoms lie on the surface, and break none of its back bonds.", "r²SCAN+rVV10": -2.47, "RPBE": -1.95, "rev-vdW-DF2": -2.25, "HSE06": -2.27}, {"member": "6.8 per nm², or 1 for each (1×1) cell of the unreconstructed face", "note": "The added atoms lie on the surface, and break none of its back bonds.", "r²SCAN+rVV10": -2.46, "RPBE": -1.92, "rev-vdW-DF2": -2.24, "HSE06": -2.26}, {"member": "8.5 per nm², or 5/4 for each (1×1) cell of the unreconstructed face", "note": "Back bonds broken in the cell: 3. Added atoms that lie beneath a neighbour: 0. Atoms other than H, N, O, S and halogens that lie over 1.2 Å from the starting places that they best match: 2 Si (up to 2.7 Å; 1 lifted by over 1.5 Å, and at most 2.3). New bonds among the surface's own atoms: 2 Si–Si.", "r²SCAN+rVV10": -2.04, "RPBE": -1.48, "rev-vdW-DF2": -1.86, "HSE06": -1.8}, {"member": "10.2 per nm², or 3/2 for each (1×1) cell of the unreconstructed face", "note": "Back bonds broken in the cell: 5. Added atoms that lie beneath a neighbour: 0. Atoms other than H, N, O, S and halogens that lie over 1.2 Å from the starting places that they best match: 2 Si (up to 6.1 Å; 1 lifted by over 1.5 Å, and at most 3.6). New bonds among the surface's own atoms: 3 Si–Si.", "r²SCAN+rVV10": -1.93, "RPBE": -1.36, "rev-vdW-DF2": -1.75, "HSE06": -1.68}, {"member": "13.5 per nm², or 2 for each (1×1) cell of the unreconstructed face", "note": "Back bonds broken in the cell: 9. Added atoms that lie beneath a neighbour: 0. Atoms other than H, N, O, S and halogens that lie over 1.2 Å from the starting places that they best match: 3 Si (up to 5.2 Å; 3 lifted by over 1.5 Å, and at most 3.8). New bonds among the surface's own atoms: 5 Si–Si.", "r²SCAN+rVV10": -1.76, "RPBE": -1.21, "rev-vdW-DF2": -1.59, "HSE06": -1.51}], "agreement": {"margin": 0.03, "all methods": {"on_each_member's_sign": {"agree": 7, "disagree": 0}, "on_each_pair's_order": {"agree": 15, "disagree": 0, "too_close_to_tell": 6}}, "RPBE against r²SCAN+rVV10": {"on_each_member's_sign": {"agree": 7, "disagree": 0}, "on_each_pair's_order": {"agree": 15, "disagree": 0, "too_close_to_tell": 6}, "mean_difference": 0.529, "mean_absolute_difference_as_percent_of_the_mean_size": 23.7, "mean_absolute_difference_in_changes_between_members_as_percent_of_their_mean_size": 12.8}, "rev-vdW-DF2 against r²SCAN+rVV10": {"on_each_member's_sign": {"agree": 7, "disagree": 0}, "on_each_pair's_order": {"agree": 15, "disagree": 0, "too_close_to_tell": 6}, "mean_difference": 0.201, "mean_absolute_difference_as_percent_of_the_mean_size": 9.0, "mean_absolute_difference_in_changes_between_members_as_percent_of_their_mean_size": 7.4}, "HSE06 against r²SCAN+rVV10": {"on_each_member's_sign": {"agree": 7, "disagree": 0}, "on_each_pair's_order": {"agree": 15, "disagree": 0, "too_close_to_tell": 6}, "mean_difference": 0.214, "mean_absolute_difference_as_percent_of_the_mean_size": 9.6, "mean_absolute_difference_in_changes_between_members_as_percent_of_their_mean_size": 10.9}}}, {"quantity": "the rise of the vacuum level over the slab's inside, in eV", "methods_and_checks": [{"for": ["1.7 per nm², or 1/4 for each (1×1) cell of the unreconstructed face", "3.4 per nm², or 1/2 for each (1×1) cell of the unreconstructed face", "5.1 per nm², or 3/4 for each (1×1) cell of the unreconstructed face", "6.8 per nm², or 1 for each (1×1) cell of the unreconstructed face"], "about": "r²SCAN+rVV10, on the lowest structures that a search on learned potentials and DFT's relaxations found. A mean or a change counts from the starting surface. RPBE, rev-vdW-DF2 and HSE06 are single points on the r²SCAN+rVV10 structures and lattice, and of those only rev-vdW-DF2 has dispersion. The cell keeps the untreated lattice, so a modified layer can be strained. Energies have no zero-point, thermal or spin–orbit terms, and none is a barrier. Against measurements, r²SCAN+rVV10 overbound atoms on metals by a mean 12% of their bonds (28% for halogens), where RPBE erred by 5%, and its shifts of levels were off by 38%. Both missed our marks. No binding energy was checked on a semiconductor."}, {"for": ["8.5 per nm², or 5/4 for each (1×1) cell of the unreconstructed face", "10.2 per nm², or 3/2 for each (1×1) cell of the unreconstructed face", "13.5 per nm², or 2 for each (1×1) cell of the unreconstructed face"], "about": "r²SCAN+rVV10, on the lowest structures that a search on learned potentials and DFT's relaxations found. A mean or a change counts from the starting surface. RPBE, rev-vdW-DF2 and HSE06 are single points on the r²SCAN+rVV10 structures and lattice, and of those only rev-vdW-DF2 has dispersion. The cell keeps the untreated lattice, so a modified layer can be strained. Energies have no zero-point, thermal or spin–orbit terms, and none is a barrier. Against measurements, r²SCAN+rVV10 overbound atoms on metals by a mean 12% of their bonds (28% for halogens), where RPBE erred by 5%, and its shifts of levels were off by 38%. Both missed our marks. No binding energy was checked on a semiconductor. A rebuilt layer's shift of levels depends on the structure that its search ended in, which all the methods share. In 76 such layers a second search moved it by a mean 22% (0.24 eV) in r²SCAN+rVV10, and by up to 2 eV, with a change of sign. It moved 78 plain overlayers' shifts by a mean 4%, and seven of those by 0.05 to 0.5 eV."}], "members": [{"member": "1.7 per nm², or 1/4 for each (1×1) cell of the unreconstructed face", "r²SCAN+rVV10": 0.2, "RPBE": 0.2, "rev-vdW-DF2": 0.21, "HSE06": 0.23}, {"member": "3.4 per nm², or 1/2 for each (1×1) cell of the unreconstructed face", "r²SCAN+rVV10": 0.31, "RPBE": 0.31, "rev-vdW-DF2": 0.32, "HSE06": 0.37}, {"member": "5.1 per nm², or 3/4 for each (1×1) cell of the unreconstructed face", "r²SCAN+rVV10": 0.4, "RPBE": 0.38, "rev-vdW-DF2": 0.41, "HSE06": 0.47}, {"member": "6.8 per nm², or 1 for each (1×1) cell of the unreconstructed face", "r²SCAN+rVV10": 0.43, "RPBE": 0.4, "rev-vdW-DF2": 0.44, "HSE06": 0.51}, {"member": "8.5 per nm², or 5/4 for each (1×1) cell of the unreconstructed face", "r²SCAN+rVV10": 0.46, "RPBE": 0.44, "rev-vdW-DF2": 0.48, "HSE06": 0.55}, {"member": "10.2 per nm², or 3/2 for each (1×1) cell of the unreconstructed face", "r²SCAN+rVV10": 0.53, "RPBE": 0.49, "rev-vdW-DF2": 0.54, "HSE06": 0.62}, {"member": "13.5 per nm², or 2 for each (1×1) cell of the unreconstructed face", "r²SCAN+rVV10": 0.55, "RPBE": 0.53, "rev-vdW-DF2": 0.57, "HSE06": 0.64}], "agreement": {"margin": 0.03, "all methods": {"on_each_member's_sign": {"agree": 7, "disagree": 0}, "on_each_pair's_order": {"agree": 18, "disagree": 0, "too_close_to_tell": 3}}, "RPBE against r²SCAN+rVV10": {"on_each_member's_sign": {"agree": 7, "disagree": 0}, "on_each_pair's_order": {"agree": 18, "disagree": 0, "too_close_to_tell": 3}, "mean_difference": -0.0186, "mean_absolute_difference_as_percent_of_the_mean_size": 4.5, "mean_absolute_difference_in_changes_between_members_as_percent_of_their_mean_size": 11.6}, "rev-vdW-DF2 against r²SCAN+rVV10": {"on_each_member's_sign": {"agree": 7, "disagree": 0}, "on_each_pair's_order": {"agree": 18, "disagree": 0, "too_close_to_tell": 3}, "mean_difference": 0.0129, "mean_absolute_difference_as_percent_of_the_mean_size": 3.1, "mean_absolute_difference_in_changes_between_members_as_percent_of_their_mean_size": 3.2}, "HSE06 against r²SCAN+rVV10": {"on_each_member's_sign": {"agree": 7, "disagree": 0}, "on_each_pair's_order": {"agree": 18, "disagree": 0, "too_close_to_tell": 3}, "mean_difference": 0.0729, "mean_absolute_difference_as_percent_of_the_mean_size": 17.7, "mean_absolute_difference_in_changes_between_members_as_percent_of_their_mean_size": 16.8}}}, {"quantity": "the energy to take off SiBr(g), in eV", "methods_and_checks": ["r²SCAN+rVV10. Each value is one local removal from the lowest structure that a search found, with ligands from within 5 Å. What stays behind was only relaxed, so a value is an upper bound, and can jump by several eV between members with the atom that was within reach and how well its hole heals. All the methods share those structures, so their agreement doesn't make such a jump a trend in etching. None has been checked against a measurement. RPBE, rev-vdW-DF2 and HSE06 are single points on the r²SCAN+rVV10 structures and lattice, and of those only rev-vdW-DF2 has dispersion. The cell keeps the untreated lattice, so a modified layer can be strained. Energies have no zero-point, thermal or spin–orbit terms, and none is a barrier."], "members": [{"member": "1.7 per nm², or 1/4 for each (1×1) cell of the unreconstructed face", "note": "Bonds cut: 3 Si–Si. It had 1 of its 1 ligand already.", "r²SCAN+rVV10": 5.96, "RPBE": 4.95, "rev-vdW-DF2": 5.44, "HSE06": 5.86}, {"member": "3.4 per nm², or 1/2 for each (1×1) cell of the unreconstructed face", "note": "Bonds cut: 3 Si–Si and 1 Si–Br. It had none of its 1 ligand, and took 1 from other atoms.", "r²SCAN+rVV10": 5.97, "RPBE": 4.91, "rev-vdW-DF2": 5.5, "HSE06": 5.74}, {"member": "5.1 per nm², or 3/4 for each (1×1) cell of the unreconstructed face", "note": "Bonds cut: 3 Si–Si and 1 Si–Br. It had none of its 1 ligand, and took 1 from other atoms.", "r²SCAN+rVV10": 6.03, "RPBE": 4.79, "rev-vdW-DF2": 5.5, "HSE06": 5.71}, {"member": "6.8 per nm², or 1 for each (1×1) cell of the unreconstructed face", "note": "Bonds cut: 3 Si–Si. It had 1 of its 1 ligand already.", "r²SCAN+rVV10": 6.14, "RPBE": 4.78, "rev-vdW-DF2": 5.68, "HSE06": 5.77}], "agreement": {"margin": 0.03, "all methods": {"on_each_member's_sign": {"agree": 4, "disagree": 0}, "on_each_pair's_order": {"agree": 0, "disagree": 5, "too_close_to_tell": 1}}, "RPBE against r²SCAN+rVV10": {"on_each_member's_sign": {"agree": 4, "disagree": 0}, "on_each_pair's_order": {"agree": 0, "disagree": 4, "too_close_to_tell": 2}, "mean_difference": -1.17, "mean_absolute_difference_as_percent_of_the_mean_size": 19.4, "mean_absolute_difference_in_changes_between_members_as_percent_of_their_mean_size": 205.0}, "rev-vdW-DF2 against r²SCAN+rVV10": {"on_each_member's_sign": {"agree": 4, "disagree": 0}, "on_each_pair's_order": {"agree": 4, "disagree": 0, "too_close_to_tell": 2}, "mean_difference": -0.495, "mean_absolute_difference_as_percent_of_the_mean_size": 8.2, "mean_absolute_difference_in_changes_between_members_as_percent_of_their_mean_size": 43.3}, "HSE06 against r²SCAN+rVV10": {"on_each_member's_sign": {"agree": 4, "disagree": 0}, "on_each_pair's_order": {"agree": 1, "disagree": 2, "too_close_to_tell": 3}, "mean_difference": -0.255, "mean_absolute_difference_as_percent_of_the_mean_size": 4.2, "mean_absolute_difference_in_changes_between_members_as_percent_of_their_mean_size": 150.0}}}, {"quantity": "the energy to take off SiBr₂(g), in eV", "methods_and_checks": ["r²SCAN+rVV10. Each value is one local removal from the lowest structure that a search found, with ligands from within 5 Å. What stays behind was only relaxed, so a value is an upper bound, and can jump by several eV between members with the atom that was within reach and how well its hole heals. All the methods share those structures, so their agreement doesn't make such a jump a trend in etching. None has been checked against a measurement. RPBE, rev-vdW-DF2 and HSE06 are single points on the r²SCAN+rVV10 structures and lattice, and of those only rev-vdW-DF2 has dispersion. The cell keeps the untreated lattice, so a modified layer can be strained. Energies have no zero-point, thermal or spin–orbit terms, and none is a barrier."], "members": [{"member": "1.7 per nm², or 1/4 for each (1×1) cell of the unreconstructed face", "note": "Bonds cut: 3 Si–Si and 1 Si–Br. It had 1 of its 2 ligands, and took 1 from other atoms.", "r²SCAN+rVV10": 5.51, "RPBE": 4.25, "rev-vdW-DF2": 4.85, "HSE06": 5.3}, {"member": "3.4 per nm², or 1/2 for each (1×1) cell of the unreconstructed face", "note": "Bonds cut: 3 Si–Si and 1 Si–Br. It had 1 of its 2 ligands, and took 1 from other atoms.", "r²SCAN+rVV10": 5.56, "RPBE": 4.13, "rev-vdW-DF2": 4.87, "HSE06": 5.22}, {"member": "5.1 per nm², or 3/4 for each (1×1) cell of the unreconstructed face", "note": "Bonds cut: 3 Si–Si and 1 Si–Br. It had 1 of its 2 ligands, and took 1 from other atoms.", "r²SCAN+rVV10": 5.51, "RPBE": 3.88, "rev-vdW-DF2": 4.78, "HSE06": 5.09}, {"member": "6.8 per nm², or 1 for each (1×1) cell of the unreconstructed face", "note": "Bonds cut: 3 Si–Si and 1 Si–Br. It had 1 of its 2 ligands, and took 1 from other atoms. With the rest in its lowest known form it would be 5.49 eV in r²SCAN+rVV10.", "r²SCAN+rVV10": 5.6, "RPBE": 3.73, "rev-vdW-DF2": 4.81, "HSE06": 5.05}, {"member": "8.5 per nm², or 5/4 for each (1×1) cell of the unreconstructed face", "note": "Bonds cut: 2 Si–Si. It had 2 of its 2 ligands already. With the rest in its lowest known form it would be 1.56 eV in r²SCAN+rVV10.", "r²SCAN+rVV10": 2.06, "RPBE": 0.33, "rev-vdW-DF2": 1.73, "HSE06": 1.32}, {"member": "10.2 per nm², or 3/2 for each (1×1) cell of the unreconstructed face", "note": "Bonds cut: 1 Si–Si and 1 Si–Br. It had 2 of its 2 ligands already.", "r²SCAN+rVV10": 1.62, "RPBE": 0.47, "rev-vdW-DF2": 1.32, "HSE06": 1.06}, {"member": "13.5 per nm², or 2 for each (1×1) cell of the unreconstructed face", "note": "Bonds cut: 1 Si–Si and 1 Si–Br. It had 2 of its 2 ligands already.", "r²SCAN+rVV10": 1.76, "RPBE": 0.35, "rev-vdW-DF2": 1.47, "HSE06": 1.03}], "agreement": {"margin": 0.03, "all methods": {"on_each_member's_sign": {"agree": 7, "disagree": 0}, "on_each_pair's_order": {"agree": 13, "disagree": 6, "too_close_to_tell": 2}}, "RPBE against r²SCAN+rVV10": {"on_each_member's_sign": {"agree": 7, "disagree": 0}, "on_each_pair's_order": {"agree": 13, "disagree": 6, "too_close_to_tell": 2}, "mean_difference": -1.5, "mean_absolute_difference_as_percent_of_the_mean_size": 37.9, "mean_absolute_difference_in_changes_between_members_as_percent_of_their_mean_size": 14.4}, "rev-vdW-DF2 against r²SCAN+rVV10": {"on_each_member's_sign": {"agree": 7, "disagree": 0}, "on_each_pair's_order": {"agree": 16, "disagree": 2, "too_close_to_tell": 3}, "mean_difference": -0.541, "mean_absolute_difference_as_percent_of_the_mean_size": 13.7, "mean_absolute_difference_in_changes_between_members_as_percent_of_their_mean_size": 11.8}, "HSE06 against r²SCAN+rVV10": {"on_each_member's_sign": {"agree": 7, "disagree": 0}, "on_each_pair's_order": {"agree": 15, "disagree": 4, "too_close_to_tell": 2}, "mean_difference": -0.507, "mean_absolute_difference_as_percent_of_the_mean_size": 12.9, "mean_absolute_difference_in_changes_between_members_as_percent_of_their_mean_size": 10.9}}}, {"quantity": "the energy to take off SiBr₄(g), in eV", "methods_and_checks": ["r²SCAN+rVV10. Each value is one local removal from the lowest structure that a search found, with ligands from within 5 Å. What stays behind was only relaxed, so a value is an upper bound, and can jump by several eV between members with the atom that was within reach and how well its hole heals. All the methods share those structures, so their agreement doesn't make such a jump a trend in etching. None has been checked against a measurement. RPBE, rev-vdW-DF2 and HSE06 are single points on the r²SCAN+rVV10 structures and lattice, and of those only rev-vdW-DF2 has dispersion. The cell keeps the untreated lattice, so a modified layer can be strained. Energies have no zero-point, thermal or spin–orbit terms, and none is a barrier."], "members": [{"member": "5.1 per nm², or 3/4 for each (1×1) cell of the unreconstructed face", "note": "Bonds cut: 3 Si–Si and 3 Si–Br. It had 1 of its 4 ligands, and took 3 from other atoms. With the rest in its lowest known form it would be 6.23 eV in r²SCAN+rVV10.", "r²SCAN+rVV10": 6.38, "RPBE": 4.62, "rev-vdW-DF2": 5.83, "HSE06": 5.78}, {"member": "6.8 per nm², or 1 for each (1×1) cell of the unreconstructed face", "note": "Bonds cut: 3 Si–Si and 3 Si–Br. It had 1 of its 4 ligands, and took 3 from other atoms.", "r²SCAN+rVV10": 6.25, "RPBE": 4.18, "rev-vdW-DF2": 5.65, "HSE06": 5.53}, {"member": "8.5 per nm², or 5/4 for each (1×1) cell of the unreconstructed face", "note": "Bonds cut: 2 Si–Si and 2 Si–Br. It had 2 of its 4 ligands, and took 2 from other atoms. With the rest in its lowest known form it would be 1.96 eV in r²SCAN+rVV10.", "r²SCAN+rVV10": 2.77, "RPBE": 0.48, "rev-vdW-DF2": 2.76, "HSE06": 1.76}, {"member": "10.2 per nm², or 3/2 for each (1×1) cell of the unreconstructed face", "note": "Bonds cut: 1 Si–Si and 3 Si–Br. It had 3 of its 4 ligands, but by the net change it left 1 of those behind, and took 2 from other atoms. With the rest in its lowest known form it would be 0.03 eV in r²SCAN+rVV10.", "r²SCAN+rVV10": 1.42, "RPBE": -0.8, "rev-vdW-DF2": 1.23, "HSE06": 0.42}, {"member": "13.5 per nm², or 2 for each (1×1) cell of the unreconstructed face", "note": "Bonds cut: 1 Si–Si and 1 Si–Br. It had 3 of its 4 ligands, and took 1 from other atoms.", "r²SCAN+rVV10": 1.32, "RPBE": -0.49, "rev-vdW-DF2": 1.16, "HSE06": 0.39}], "agreement": {"margin": 0.03, "all methods": {"on_each_member's_sign": {"agree": 3, "disagree": 2}, "on_each_pair's_order": {"agree": 9, "disagree": 1}}, "RPBE against r²SCAN+rVV10": {"on_each_member's_sign": {"agree": 3, "disagree": 2}, "on_each_pair's_order": {"agree": 9, "disagree": 1}, "mean_difference": -2.03, "mean_absolute_difference_as_percent_of_the_mean_size": 56.0, "mean_absolute_difference_in_changes_between_members_as_percent_of_their_mean_size": 9.8}, "rev-vdW-DF2 against r²SCAN+rVV10": {"on_each_member's_sign": {"agree": 5, "disagree": 0}, "on_each_pair's_order": {"agree": 10, "disagree": 0}, "mean_difference": -0.302, "mean_absolute_difference_as_percent_of_the_mean_size": 8.3, "mean_absolute_difference_in_changes_between_members_as_percent_of_their_mean_size": 10.5}, "HSE06 against r²SCAN+rVV10": {"on_each_member's_sign": {"agree": 5, "disagree": 0}, "on_each_pair's_order": {"agree": 9, "disagree": 0, "too_close_to_tell": 1}, "mean_difference": -0.852, "mean_absolute_difference_as_percent_of_the_mean_size": 23.5, "mean_absolute_difference_in_changes_between_members_as_percent_of_their_mean_size": 7.4}}}, {"quantity": "the energy to take off SiBr₃(g), in eV", "methods_and_checks": ["r²SCAN+rVV10. Each value is one local removal from the lowest structure that a search found, with ligands from within 5 Å. What stays behind was only relaxed, so a value is an upper bound, and can jump by several eV between members with the atom that was within reach and how well its hole heals. All the methods share those structures, so their agreement doesn't make such a jump a trend in etching. None has been checked against a measurement. RPBE, rev-vdW-DF2 and HSE06 are single points on the r²SCAN+rVV10 structures and lattice, and of those only rev-vdW-DF2 has dispersion. The cell keeps the untreated lattice, so a modified layer can be strained. Energies have no zero-point, thermal or spin–orbit terms, and none is a barrier."], "members": [{"member": "10.2 per nm², or 3/2 for each (1×1) cell of the unreconstructed face", "note": "Bonds cut: 1 Si–Si. It had 3 of its 3 ligands already.", "r²SCAN+rVV10": 2.44, "RPBE": 1.08, "rev-vdW-DF2": 2.37, "HSE06": 1.84}, {"member": "13.5 per nm², or 2 for each (1×1) cell of the unreconstructed face", "note": "Bonds cut: 1 Si–Si. It had 3 of its 3 ligands already.", "r²SCAN+rVV10": 2.48, "RPBE": 0.8, "rev-vdW-DF2": 2.38, "HSE06": 1.67}], "agreement": {"margin": 0.03, "all methods": {"on_each_member's_sign": {"agree": 2, "disagree": 0}, "on_each_pair's_order": {"agree": 0, "disagree": 1}}, "RPBE against r²SCAN+rVV10": {"on_each_member's_sign": {"agree": 2, "disagree": 0}, "on_each_pair's_order": {"agree": 0, "disagree": 1}, "mean_difference": -1.52, "mean_absolute_difference_as_percent_of_the_mean_size": 61.8, "mean_absolute_difference_in_changes_between_members_as_percent_of_their_mean_size": 800.0}, "rev-vdW-DF2 against r²SCAN+rVV10": {"on_each_member's_sign": {"agree": 2, "disagree": 0}, "on_each_pair's_order": {"agree": 0, "disagree": 0, "too_close_to_tell": 1}, "mean_difference": -0.085, "mean_absolute_difference_as_percent_of_the_mean_size": 3.5, "mean_absolute_difference_in_changes_between_members_as_percent_of_their_mean_size": 75.0}, "HSE06 against r²SCAN+rVV10": {"on_each_member's_sign": {"agree": 2, "disagree": 0}, "on_each_pair's_order": {"agree": 0, "disagree": 1}, "mean_difference": -0.705, "mean_absolute_difference_as_percent_of_the_mean_size": 28.7, "mean_absolute_difference_in_changes_between_members_as_percent_of_their_mean_size": 525.0}}}]}